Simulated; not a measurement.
{"formula": "Y6VO12", "space_group": "R-3", "property": "electric field gradients and quadrupole couplings", "method": {"name": "r²SCAN", "program": "dft", "known_error": "In our tests on 74 crystals, none a known magnet or with a U, 83 quadrupole couplings lay typically 10% from the measured ones, but small ones can be far off, and in four salts with nearly degenerate d orbitals Fe's Mössbauer splittings were mostly 1.6 to 3 times too large."}, "notes": ["The gradients are for atoms at rest. Vzz is the tensor's principal value of largest size. A coupling is the size of eQVzz/h, for the isotope's tabulated quadrupole moment Q (Stone, IAEA, INDC(NDS)-0833, 2021). A site's number counts its element's sites in the structure's order.", "The gradients are those of the magnetic state, whose order, uneven filling of the orbitals or slight distortion can give a site a gradient or an asymmetry that the structure's symmetry forbids. Where it makes a site's atoms differ, the largest is given. An NQR line leaves out the hyperfine field of that order, which would split it.", "The remaining notes are on the crystal's structure and ground state.", "Without a U, r²SCAN can turn an insulating oxide or halide with moments into a metal.", "r²SCAN can give a metal moments that are too large, or that the real one lacks, and can choose the wrong order."], "caution": "Some of these results are doubtful; see the notes after them.", "values": {"sites": {"Y": {"Vzz_1e21_V_per_m2": -9.24, "asymmetry": 0.49}, "V": {"Vzz_1e21_V_per_m2": 2.89, "asymmetry": 0.0, "Vzz_axis": "along c", "isotope": "51V", "quadrupole_coupling_size_MHz": 3.63, "highest_NQR_line_MHz": 0.778}, "O1": {"Vzz_1e21_V_per_m2": -1.01, "asymmetry": 0.87, "isotope": "17O", "quadrupole_coupling_size_MHz": 0.622, "highest_NQR_line_MHz": 0.168}, "O2": {"Vzz_1e21_V_per_m2": 2.17, "asymmetry": 0.32, "isotope": "17O", "quadrupole_coupling_size_MHz": 1.34, "highest_NQR_line_MHz": 0.395}}}, "structure": {"cell": {"a": 9.662, "c": 9.26}, "sites": [["Y", "18f", 0.0521, 0.2626, 0.6509], ["V", "3a", 0, 0, 0], ["O", "18f", 0.0377, 0.2252, 0.4023], ["O", "18f", 0.0424, 0.1847, 0.891]], "relaxed_in": "r²SCAN", "starting_structure": "a calculated one from the Alexandria database"}, "ground_state": {"method": "r²SCAN", "program": "dft", "energy_above_hull_meV_per_atom": 99, "magnetic_order": "ferromagnetic"}, "notes_on_the_results": {"notes": ["By Löwdin's projections, V's d orbitals hold 3.08 electrons, and dxy + dx²−y² − (dxz + dyz)/2 − dz² is +0.02, with z along the axis of Vzz. These counts move charge from anions to cations, so they compare only between sites with like neighbours, and to about 0.03 electron. A positive imbalance makes Vzz more positive, but uneven p orbitals, which aren't counted, often outweigh it.", "At Y, O1 and O2, a coarser mesh of k-points may change the gradient by up to a quarter, or by 0.04 × 10²¹ V/m² where it is small.", "Where the asymmetry is near 1, Vzz's sign and axis say little.", "The remaining notes are on the crystal's structure and ground state.", "The ground state's Fermi level lies about 0.1 eV below a gap of about 2.1 eV, with 1 hole between them for every 19 atoms."]}, "run_times": {"this_property": ["r²SCAN single point with electric field gradients, 2 runs (19 atoms, spin-polarised): 28 s (325 k-points) and 62 s (896 k-points) on 16 vCPUs (AMD EPYC).", "r²SCAN single point (19 atoms, 325 k-points, spin-polarised): 34 s on 16 vCPUs (AMD EPYC).", "Together these used 33 vCPU-minutes."]}}